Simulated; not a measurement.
{"formula": "MgAu2F12", "space_group": "C2/c", "property": "refractive index and optical absorption", "method": {"name": "r²SCAN by independent particles, moved to HSE06's gap, without excitons, local fields, phonons or spin–orbit coupling", "program": "dft", "known_error": "In our tests on 54 crystals with direct gaps over 1.2 eV, it missed the refractive index measured below the gap by 3% on average, while Abbe numbers were about a quarter too high, and absorption near the edge was often only half the measured."}, "notes": ["If p, d or f levels of Au form a band edge, spin–orbit coupling mixes them, which can brighten a weak or forbidden transition, though not one that parity forbids.", "If this gap lies between the filled and the empty d levels of Au, excitations within that shell can absorb light far below it.", "The onsets share the error of HSE06's gap. In our one test on a compound with trivalent Cu, Ag or Au, the mixed-valent AgO, HSE06's gap was a few tenths of an eV narrower than the measured one, though it often overstates other metals' gaps between d levels.", "Coordinates of k are in the reciprocal axes of the conventional cell.", "The remaining notes are on the crystal's structure and ground state.", "In our tests on compounds of Rh, Ir, Pd, Pt or Au with oxygen or a halogen, the gap in r²SCAN was typically 30 to 50% narrower than HSE06's, which may itself be too wide."], "values": {"refractive_index_at_long_wavelengths": 1.76, "electronic_permittivity": 3.1, "refractive_index_at_589_nm": 1.8, "birefringence_at_long_wavelengths": 0.01, "birefringence_at_589_nm": 0.009, "abbe_number": 25, "onset_of_direct_absorption_at_1_per_μm_eV": 4.31, "onset_above_band_gap_eV": 0.19, "onset_of_direct_absorption_at_10_per_μm_eV": 4.49, "direct_absorption_at_589_nm_per_μm": 0, "efficiency_of_an_ideal_solar_cell_0.5_μm_thick_by_direct_absorption_percent": 0.0}, "structure": {"cell": {"a": 10.528, "b": 8.468, "c": 9.823, "beta": 117.09}, "sites": [["Mg", "4e", 0, 0.1655, 0.25], ["Au", "8f", 0.2486, 0.0011, 0.6231], ["F", "8f", 0.1252, 0.1582, 0.4771], ["F", "8f", 0.1258, -0.0019, 0.7238], ["F", "8f", 0.1327, 0.3501, 0.7369], ["F", "8f", 0.1314, 0.333, 0.2414], ["F", "8f", 0.1326, 0.158, 0.9922], ["F", "8f", 0.1339, 0.4956, 0.4745]], "relaxed_in": "r²SCAN", "starting_structure": "a guess, made by putting other elements into another crystal's structure, and relaxing or resizing it with learned potentials"}, "ground_state": {"method": "r²SCAN", "program": "dft", "energy_above_hull_meV_per_atom": 0, "magnetic_order": "none"}, "notes_on_the_results": {"notes": ["Every transition is moved up by 1.65 eV, which makes the least direct gap 4.11 eV, as in HSE06. That is also its band gap.", "The transition across r²SCAN's least direct gap, at the zone-boundary point k = (0.5, 0.5, 0), is forbidden or nearly so: its Kane energy 2|p|²/m is under 0.01 eV. The first transition at that point whose mean Kane energy is 1 eV or more lies 2.69 eV higher.", "The polarisations' onsets lie close together: their spread, from where one reaches 1 per μm to where all do, is 0.03 eV.", "Up to 11 eV, the mean ε₂, smoothed by 0.1 eV, has peaks of 1.1 at 4.6 eV, 1.3 at 5.4 eV, 3.9 at 6.4 eV and 14 at 7.6 eV.", "In hindsight, the test on AgO probably shows no error of HSE06's."]}, "run_times": {"this_property": ["HSE06 single point with band energies (30 atoms, 45 k-points, bands at 6 k-points): 48 s on 16 vCPUs (AMD EPYC).", "r²SCAN single point with independent-particle optics (30 atoms, 48 k-points, 218 bands, k·p interpolation between the k-points): 33 s on 16 vCPUs (AMD EPYC).", "r²SCAN single point with independent-particle optics (30 atoms, 48 k-points, 1 k-point for the optics, 42 empty bands): 18 s on 16 vCPUs (AMD EPYC).", "Together these used 26 vCPU-minutes."]}}